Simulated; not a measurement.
{"formula": "Cs2CuPuI6", "space_group": "C2/m", "property": "relaxed structure and formation energy", "method": {"name": "r²SCAN+U (U = 1 eV on Pu)", "program": "dft", "known_error": "On 18 oxides and halides of Np and Pu in our tests, each left out of the fit of its elements' energies, it missed measured formation enthalpies by 0.04 eV per atom on average, but, partly against estimated enthalpies, it put some halides 0.05 to 0.27 too low."}, "notes": ["A learned potential took the relaxation's first steps, and DFT finished it. No distortion of lower symmetry was looked for, except any that an order of spins or orbitals brings, so the crystal may be unstable against one.", "The values with spin–orbit coupling rest on a further run, with no atom moved and the spins started along c. All the others leave it out.", "The hull is built from a list of measured and predicted phases of these elements, in the same method. Most of those were relaxed by a learned potential and then loosely by DFT, which in a few left the potential's cell as it was.", "The energies of the metals with a U, and of O₂, F₂ and Cl₂, each have a shift that is fitted to measured formation enthalpies.", "The density takes Pu's mass number as 244.", "A label such as I1 counts that element's sites, in the structure's order.", "The formation energy is relative to bcc Cs, fcc Cu, Pu's fitted energy and solid I₂.", "Our list of phases has no other structure of this formula, so none was compared.", "r²SCAN binds monovalent Cu in halides too weakly against divalent Cu and the metal, by 0.3 to 0.5 eV for each Cu atom in our tests against measurement. So it makes the real CuCl, CuBr and CuI unstable, and halides with less Cu too stable.", "The moments on plutonium are the spins alone, without the orbital moment, which opposes the spin and is usually as large or larger. The real moments on plutonium, and their order, may be quite different, or they may vanish. With five 5f electrons plutonium's real moment is about 1 μB at most, and with six it is zero, so a larger spin here doesn't mean a larger real moment.", "Plutonium has no stable isotope, so this crystal is radioactive.", "Its gap is called direct or indirect in the zone of the magnetic cell, which is twice as large as the crystal's primitive cell and folds its bands.", "The formation energy isn't corrected for spin–orbit coupling.", "In our tests on NpO₂ and PuO₂, the gap in r²SCAN+U was 0.9 to 1.4 eV too narrow (against the measured gaps in McCleskey et al., J. Appl. Phys. 113, 013515, 2013).", "r²SCAN+U can choose the wrong magnetic order, or give one to a crystal that really has none."], "caution": "Some of these results are doubtful; see the notes after them.", "structure": {"cell": {"a": 14.156, "b": 8.635, "c": 7.344, "beta": 92.91}, "sites": [["Cs", "4i", 0.3519, 0, 0.2352], ["Cu", "2a", 0, 0, 0], ["Pu", "2c", 0, 0, 0.5], ["I", "4i", 0.1485, 0, 0.8311], ["I", "8j", 0.1066, 0.2561, 0.2999]], "relaxed_in": "r²SCAN+U (U = 1 eV on Pu)", "before_relaxation": {"source": "a calculated one from the Alexandria database", "space_group": "P-3m1", "cell": {"a": 8.481, "c": 7.1}, "sites": [["Cs", "2d", "1/3", "2/3", 0.2563], ["Cu", "1a", 0, 0, 0], ["Pu", "1b", 0, 0, 0.5], ["I", "6i", 0.1653, 0.8347, 0.7667]]}}, "values": {"formation_energy_eV_per_atom": -1.357, "energy_above_hull_meV_per_atom": 24, "band_gap_eV": 1.28, "gap_is_direct": false, "least_direct_gap_eV": 1.3, "density_g_per_cm3": 4.94, "volume_Å3_per_atom": 44.83, "magnetic_order": "antiferromagnetic", "kind_of_order_is_decided_in_this_method": false, "net_moment_μB_per_formula_unit": 0.0, "band_gap_with_spin_orbit_eV": 1.39, "dimensions_of_bonding": 3, "is_polar": false, "nearest_neighbours_Å": {"Cu–I": 2.49, "Pu–I": 3.09, "Cs–I": 4.03}, "neighbours": {"Cs": "11 I at 4.03 to 4.52 Å [1 more I at 5.36 Å]", "Cu": "6 I (2 at 2.49 and 4 at 3.42 Å, the nearest two 180° apart)", "Pu": "6 I (4 at 3.09 and 2 at 3.13 Å) [PuI₆ octahedron]", "I1": "1 Cu at 2.49 Å, 1 Pu at 3.13 Å and 3 Cs (1 at 4.03 and 2 at 4.34 Å)", "I2": "1 Pu at 3.09 Å, 1 Cu at 3.42 Å and 4 Cs at 4.03 to 4.52 Å"}, "shortest_distances_of_other_pairs_Å": {"Cu–Pu": 3.67}, "lowest_mixture_of_other_formulas": [{"formula": "Cs2PuI5", "space_group": "Pnma", "share_of_atoms": 0.8, "formation_energy_eV_per_atom": -1.673, "structure_is_from": "Alexandria"}, {"formula": "Cu4I5", "space_group": "I-4", "share_of_atoms": 0.18, "formation_energy_eV_per_atom": -0.238, "structure_is_from": "OQMD"}, {"formula": "Cu", "share_of_atoms": 0.02}], "energy_above_that_mixture_meV_per_atom": 24}, "notes_on_the_results": {"notes": ["The crystal's relaxation began in space group P-3m1 with 10 atoms in the primitive cell, and didn't keep that symmetry.", "Through its 6 I, Cu shares faces with 2 Pu. Through its 6 I, Pu shares faces with 2 Cu. That count leaves out Cs.", "The magnetic order is undecided, since the lowest states are too close to rank with confidence. The spins lie 7.3 Å or more apart and hardly couple, so they would be paramagnetic at all but the lowest temperatures.", "Occupations of the f shells' natural orbitals, out of 1 for each spin, with U = 1 eV on Pu: Pu, majority 1.00 × 5, 0.10, 0.09 and minority 0.04 × 2, 0.03, 0.01 × 3, 0.00. These 5f orbitals are found without spin–orbit coupling, which would mix them, so the real states are combinations of them.", "The electrons with a U may settle in several states, and this is the lowest that a search found in this cell. The orbitals with a U have less symmetry than the starting structure, and the atoms were free to follow. An order of f orbitals can distort a crystal far more here than it really does.", "Its band edges weren't searched for again with spin–orbit coupling, so its gap with that may be too wide."]}, "run_times": {"relaxation_and_ground_state": ["The learned potential PET-OMat, first guess at the structure, which DFT may not use (10 atoms): 6 s on 4 vCPUs (Intel Xeon).", "r²SCAN+U single point, 12 runs (spin-polarised): from 71 s (10 atoms, 36 k-points) to 7.4 min (10 atoms, 36 k-points, light settings) on 4 vCPUs (Intel Xeon), summing to 41 min.", "r²SCAN+U single point, 4 runs (20 atoms, spin-polarised, light settings): from 23 s (9 k-points) to 6.4 min (18 k-points) on 16 vCPUs (Intel Xeon), summing to 11 min.", "r²SCAN+U search for the lowest filling of the orbitals, 3 runs (spin-polarised, light settings): from 3.1 min (10 atoms, 6 k-points) to 9.2 min (10 atoms, 9 k-points) on 4 vCPUs (Intel Xeon), summing to 18 min.", "r²SCAN+U relaxation, 5 runs (spin-polarised): from 2.8 min (10 atoms, 144 k-points, 2 steps) to 19 min (20 atoms, 72 k-points, 2 steps) on 16 vCPUs, summing to 56 min.", "r²SCAN+U single point with band energies, 3 runs (20 atoms, spin-polarised): from 70 s (8 k-points, bands at 14 k-points) to 10 min (72 k-points, bands at 74 k-points) on 16 vCPUs (Intel Xeon), summing to 18 min.", "r²SCAN+U+SOC single point with band energies (20 atoms, 8 k-points, bands at 14 k-points): 22 min on 16 vCPUs (Intel Xeon).", "Together these used 32 vCPU-hours."]}}